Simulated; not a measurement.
{"series": "The residual resistivity of metals with Ar on sites of the host, about 3 for each 100 of all the crystal's sites", "what_changes": "the host", "about": "These values are gathered from the members' own records, and the series may have further members that aren't given here. A pair of members is compared in the methods that have both. The methods disagree on it if two put it in opposite orders, each by more than any stated margin, and it's otherwise too close to tell if one is within that margin. Signs are counted likewise. A percentage is null where the mean size is within the margin. Agreement between methods doesn't show that they're right.", "quantities": [{"quantity": "the residual resistivity, in µΩ·cm", "methods_and_checks": ["The Kubo–Greenwood formula on plane-wave DFT in VASP, with our own extrapolation from an added scattering rate η to none, in three random supercells of about 200 sites, with their atoms at rest after relaxations by a learned potential and then PBEsol. The cells' scatter leaves a value unsure by several per cent or more, in all the methods alike, so close members' order is unsure. We didn't calculate whether a crystal would hold so much disorder. We compared about 680 of our results with about 3 defects for each 100 sites, in PBEsol, with the dilute limit by another method and program, which they needn't match exactly. In hosts with ample carriers, about 530 defects with no spin gave a median of 0.99 times that limit, with four fifths between 0.78 and 1.22 times, and all between 0.3 and 2.5. Another 70 weak scatterers, whose limit is under 5 µΩ·cm, gave 0.8 to 2.3 times, and 34 that were run with spin 0.2 to 1.9. In semimetals and other hosts with few carriers, 46 gave 0.1 to 3.3 times. That leaves out the cases that we call unresolved and ten whose guests lay in another place, and no larger amount was compared. The functionals share these errors, so their spread is no bound on them. This method narrowly passed its lab check on crystals. r²SCAN (or PBEsol, for three with moments) was off by a factor of 1.32 on average, where our limit for passing is 1.35, against the measured residual resistivities of 21 crystals with 2 to 26% of vacancies or solutes. It gave 0.6 to 1.3 times the measured value, but 3.5 times for one nitride whose perfect crystal is unstable. It put in the right order all ten pairs that differ only in amount, and whose measured values differ by over 20%. None had interstitials or exchanged atoms, and none was of NiAl, TiN, Ru, Mo, Rh or Ir."], "members": [{"member": "Cu (fcc), with 2.9 for each 100 of all its sites", "note": "In the relaxation up to 26% of a cell's atoms on sites moved by over 0.6 Å, so the lattice has partly rebuilt itself, and the name says only how it began. A cell changed its shape by 6%, which a film's surroundings might not allow.", "r²SCAN": 14.7, "PBEsol": 14.5, "LDA": 14.4}, {"member": "Al (fcc), with 2.9 for each 100 of all its sites", "note": "In the relaxation up to 3 of a cell's atoms on sites moved by over 0.6 Å, so many of its defects may have changed their form, and the name says only how they began.", "r²SCAN": 11.0, "PBEsol": 9.7, "LDA": 9.3}, {"member": "Ir (fcc), with 2.9 for each 100 of all its sites", "r²SCAN": 15.7, "PBEsol": 15.7, "LDA": 15.5}, {"member": "Mo (bcc), with 3.0 for each 100 of all its sites", "r²SCAN": 27.3, "PBEsol": 25.7, "LDA": 25.0}, {"member": "Rh (fcc), with 2.9 for each 100 of all its sites", "r²SCAN": 11.5, "PBEsol": 11.7, "LDA": 11.6}, {"member": "Ru (hcp), with 3.1 for each 100 of all its sites", "r²SCAN": 32.7, "PBEsol": 32.7, "LDA": 32.3}, {"member": "Ta (bcc), with 3.0 for each 100 of all its sites", "note": "In the relaxation up to 6 of a cell's atoms on sites moved by over 0.6 Å, so many of its defects may have changed their form, and the name says only how they began.", "r²SCAN": 23.6, "PBEsol": 22.5, "LDA": 22.0}, {"member": "W (bcc), with 3.0 for each 100 of all its sites", "note": "Spin–orbit coupling, which these values lack, raised the resistivity of a lone defect of their sort by 55% in our other runs.", "r²SCAN": 41.5, "PBEsol": 35.2, "LDA": 33.7}], "agreement": {"margin": 2.0, "all methods": {"on_each_member's_sign": {"agree": 8, "disagree": 0}, "on_each_pair's_order": {"agree": 25, "disagree": 0, "too_close_to_tell": 3}}, "PBEsol against r²SCAN": {"on_each_member's_sign": {"agree": 8, "disagree": 0}, "on_each_pair's_order": {"agree": 26, "disagree": 0, "too_close_to_tell": 2}, "mean_difference": -1.29, "mean_absolute_difference_as_percent_of_the_mean_size": 6.0, "mean_absolute_difference_in_changes_between_members_as_percent_of_their_mean_size": 16.0}, "LDA against r²SCAN": {"on_each_member's_sign": {"agree": 8, "disagree": 0}, "on_each_pair's_order": {"agree": 25, "disagree": 0, "too_close_to_tell": 3}, "mean_difference": -1.78, "mean_absolute_difference_as_percent_of_the_mean_size": 8.1, "mean_absolute_difference_in_changes_between_members_as_percent_of_their_mean_size": 19.5}}}]}